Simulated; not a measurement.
{"formula": "La2Ga6Al", "space_group": "P-3m1", "property": "plasma frequency and Fermi velocity", "method": {"name": "r²SCAN", "program": "The DFT code and BoltzTraP2 26.3.1", "known_error": "In our tests on 28 metals, its plasma frequencies missed the measured ones by 13% in the median and were mostly too high, most of all in the magnets Fe and FeSn, at 1.7 and 2.6 times the measured."}, "notes": ["BoltzTraP2 interpolated the bands from 376 irreducible k-points. The sums over the Fermi surface are at 300 K, without spin–orbit coupling. The plasma frequency is Drude's, unscreened. All electrons are taken to have one mean free path λ, which isn't calculated. Correlations that make electrons heavier are left out."], "structure": {"cell": {"a": 6.091, "c": 5.747}, "sites": [["La", "2d", "1/3", "2/3", 0.1534], ["Ga", "6i", 0.177, 0.823, 0.6621], ["Al", "1a", 0, 0, 0]], "relaxed_in": "r²SCAN", "starting_structure": "a calculated one from the Alexandria database"}, "values": {"plasma_frequency_eV": 4.33, "rms_fermi_velocity_1e5_m_per_s": 7.31, "resistivity_times_mean_free_path_1e-16_ohm_m2": 20.6, "lowest_plasma_frequency_eV": 3.38, "highest_plasma_frequency_eV": 4.73, "resistivity_times_mean_free_path_along_best_axis_1e-16_ohm_m2": 17.1, "resistivity_times_mean_free_path_along_worst_axis_1e-16_ohm_m2": 35.3}, "ground_state": {"method": "r²SCAN", "program": "dft", "energy_above_hull_meV_per_atom": 34, "magnetic_order": "none"}, "notes_on_the_results": {"notes": ["The plasma frequency is 4.73 eV in the ab plane and 3.38 along c, with a root mean square of 4.33. On their own k-mesh, these sums have 0.28 states per eV and atom at the Fermi level.", "The resistivity times λ is 17.1 × 10⁻¹⁶ Ω m² in the ab plane and 35.3 along c, with a harmonic mean of 20.6."]}, "run_times": {"this_property": ["r²SCAN single point with band energies (9 atoms, 336 k-points, bands at 62 k-points): 20 s on 4 vCPUs (AMD EPYC).", "r²SCAN single point with band energies, 4 runs (9 atoms, 336 k-points): from 12 s (bands at 162 k-points) to 17 s (bands at 320 k-points) on 16 vCPUs (AMD EPYC), summing to 59 s.", "BoltzTraP2, band interpolation and Boltzmann transport, 3 runs (9 atoms, 3 bands): from 5 s (62 irreducible k-points) to 7 s (376 irreducible k-points) on 4 vCPUs (AMD EPYC), summing to 19 s.", "Together these used 18 vCPU-minutes."]}}